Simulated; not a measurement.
{"formula": "AlVTe2O8", "space_group": "P2_1/c", "property": "the band gap in LAK, TASK, mTASK or HLE17, semilocal stand-ins for a hybrid", "method": {"name": "a meta-GGA made for gaps, starting from the crystal as relaxed in r²SCAN+rVV10", "program": "VASP 6.6.1", "settings": {"functional": "mTASK"}, "run_in": "mTASK", "in_general": "Each meta-GGA is self-consistent on the ground state's structure and magnetic order, without spin–orbit coupling. Against measured gaps, our mean signed errors for s–p semiconductors and for insulators over 4.5 eV were: TASK +0.1 and −0.5 eV, mTASK +0.4 and +0.5, LAK −0.2 and −2.4, HLE17 −0.3 and −1.7, and r²SCAN −0.6 and −2.5. All were low for oxides with empty d shells, and TASK averaged −0.7 in oxides and fluorides. VASP gives the levels, and our own scripts find the band edges. Any check in GPAW calls Libxc through a wrapper of our own for LAK and HLE17, and makes some of its PAW files afresh."}, "values": {"band_gap_in_mTASK_in_eV": 3.46, "excess_of_the_least_direct_gap_over_the_band_gap_in_mTASK_in_eV": 0.02}, "structure": {"cell": {"a": 7.846, "b": 4.8, "c": 17.574, "beta": 113.23}, "sites": [["Al", "4e", 0.011, 0.2498, 0.1758], ["V", "4e", 0.2766, 0.2272, 0.4288], ["Te", "4e", 0.205, 0.6723, 0.0675], ["Te", "4e", 0.3339, 0.7373, 0.7796], ["O", "4e", 0.0332, 0.0798, 0.5796], ["O", "4e", 0.0989, 0.0449, 0.9008], ["O", "4e", 0.0991, 0.5689, 0.2501], ["O", "4e", 0.2226, 0.5675, 0.8624], ["O", "4e", 0.2342, 0.0769, 0.2148], ["O", "4e", 0.3335, 0.1094, 0.5336], ["O", "4e", 0.3738, 0.6116, 0.1795], ["O", "4e", 0.4522, 0.1234, 0.9196]], "relaxed_in": "r²SCAN+rVV10", "starting_structure": "a measured one from the Crystallography Open Database"}, "notes_on_the_results": {"notes": ["Band gap in mTASK, by VASP, on the structure that r²SCAN+rVV10 gave: 3.46 eV, indirect, from a point near k = (0, 0.26, 0) to the zone-boundary point k = (0.5, 0, 0). The least direct gap is 3.48 eV, at a point near k = (0.44, 0, −0.49). Here k is in the reciprocal axes of the conventional cell.", "Band gap in r²SCAN+rVV10 itself, by our DFT code in the ground state: 2.94 eV, indirect, from a point near k = (0, 0.29, 0) to the zone-boundary point k = (0.5, 0, −0.5)."]}, "run_times": {"this_calculation": ["VASP, mTASK ground state and band-edge search (48 atoms, 18 k-points): 77 min on 16 vCPUs (AMD EPYC)."]}}